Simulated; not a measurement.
{"series": "Competing phases: rutile TiO₂ with n times 1 Bi for Ti and 1 F for O, in the lowest arrangement found, stress-free", "what_changes": "the share", "about": "These values are gathered from the members' own records, and the series may have further members that aren't given here. A pair of members is compared in the methods that have both. The methods disagree on it if two put it in opposite orders, each by more than any stated margin, and it's otherwise too close to tell if one is within that margin. Signs are counted likewise. A percentage is null where the mean size is within the margin. Agreement between methods doesn't show that they're right.", "quantities": [{"quantity": "the anatase phase's energy over the rutile one's, in meV per formula unit", "methods_and_checks": [{"for": ["n = 0"], "about": "DFT in VASP at 0 K, in small ordered cells, from structures that the learned potential PET-MAD proposed. Each functional has its own relaxations, but for HSE06, which is on the r²SCAN+rVV10 structures. Of the checks against measurements that bear on such cells, r²SCAN+rVV10 passed none and missed 1, as the members' records say. Every method here puts undoped anatase, brookite and α-PbO₂-type TiO₂ below rutile, though all three are measured to lie above it."}, {"for": ["n = 1 in 16 formula units, Ti₁₅BiO₃₁F", "n = 1 in 8 formula units, Ti₇BiO₁₅F"], "about": "DFT in VASP at 0 K, in small ordered cells, from structures that the learned potential PET-MAD proposed. Each functional has its own relaxations, but for HSE06, which is on the r²SCAN+rVV10 structures. Of the checks against measurements that bear on such cells, r²SCAN+rVV10 passed none and missed 1, as the members' records say. A doped cell is one arrangement in one shape of cell, either of which can decide the sign of a change. Every method here puts undoped anatase, brookite and α-PbO₂-type TiO₂ below rutile, though all three are measured to lie above it."}], "members": [{"member": "n = 0", "r²SCAN+rVV10": -4.3, "PBEsol": -62.8, "LDA": -34.6, "HSE06": -91.3}, {"member": "n = 1 in 16 formula units, Ti₁₅BiO₃₁F", "note": "The anatase cell ends in another form in PBEsol than in the LDA, so their values are for different structures, in which some distances differ by about 0.5 Å or more, even at one volume.", "r²SCAN+rVV10": -2.2, "PBEsol": -59.4, "LDA": -31.6, "HSE06": -96.3}, {"member": "n = 1 in 8 formula units, Ti₇BiO₁₅F", "r²SCAN+rVV10": -39.8, "PBEsol": -76.2, "LDA": -71.5, "HSE06": -106.9}], "agreement": {"margin": 1.5, "all methods": {"on_each_member's_sign": {"agree": 3, "disagree": 0}, "on_each_pair's_order": {"agree": 2, "disagree": 1}}, "PBEsol against r²SCAN+rVV10": {"on_each_member's_sign": {"agree": 3, "disagree": 0}, "on_each_pair's_order": {"agree": 3, "disagree": 0}, "mean_difference": -50.7, "mean_absolute_difference_as_percent_of_the_mean_size": 328.5, "mean_absolute_difference_in_changes_between_members_as_percent_of_their_mean_size": 58.8}, "LDA against r²SCAN+rVV10": {"on_each_member's_sign": {"agree": 3, "disagree": 0}, "on_each_pair's_order": {"agree": 3, "disagree": 0}, "mean_difference": -30.5, "mean_absolute_difference_as_percent_of_the_mean_size": 197.4, "mean_absolute_difference_in_changes_between_members_as_percent_of_their_mean_size": 6.1}, "HSE06 against r²SCAN+rVV10": {"on_each_member's_sign": {"agree": 3, "disagree": 0}, "on_each_pair's_order": {"agree": 2, "disagree": 1}, "mean_difference": -82.7, "mean_absolute_difference_as_percent_of_the_mean_size": 536.1, "mean_absolute_difference_in_changes_between_members_as_percent_of_their_mean_size": 71.8}}}, {"quantity": "the α-PbO₂-type phase's energy over the rutile one's, in meV per formula unit", "methods_and_checks": [{"for": ["n = 0"], "about": "DFT in VASP at 0 K, in small ordered cells, from structures that the learned potential PET-MAD proposed. Each functional has its own relaxations, but for HSE06, which is on the r²SCAN+rVV10 structures. Of the checks against measurements that bear on such cells, r²SCAN+rVV10 passed none and missed 1, as the members' records say. Every method here puts undoped anatase, brookite and α-PbO₂-type TiO₂ below rutile, though all three are measured to lie above it."}, {"for": ["n = 1 in 16 formula units, Ti₁₅BiO₃₁F", "n = 1 in 8 formula units, Ti₇BiO₁₅F"], "about": "DFT in VASP at 0 K, in small ordered cells, from structures that the learned potential PET-MAD proposed. Each functional has its own relaxations, but for HSE06, which is on the r²SCAN+rVV10 structures. Of the checks against measurements that bear on such cells, r²SCAN+rVV10 passed none and missed 1, as the members' records say. A doped cell is one arrangement in one shape of cell, either of which can decide the sign of a change. Every method here puts undoped anatase, brookite and α-PbO₂-type TiO₂ below rutile, though all three are measured to lie above it."}], "members": [{"member": "n = 0", "r²SCAN+rVV10": -26.6, "PBEsol": -22.4, "LDA": -28.5, "HSE06": -6.2}, {"member": "n = 1 in 16 formula units, Ti₁₅BiO₃₁F", "r²SCAN+rVV10": -36.5, "PBEsol": -27.4, "LDA": -37.3, "HSE06": -17.3}, {"member": "n = 1 in 8 formula units, Ti₇BiO₁₅F", "note": "The α-PbO₂-type cell is partly rebuilt, since its framework has 1 bond that the ideal phase lacks.", "r²SCAN+rVV10": -38.1, "PBEsol": -10.8, "LDA": -40.8, "HSE06": 10.4}], "agreement": {"margin": 1.5, "all methods": {"on_each_member's_sign": {"agree": 2, "disagree": 1}, "on_each_pair's_order": {"agree": 1, "disagree": 2}}, "PBEsol against r²SCAN+rVV10": {"on_each_member's_sign": {"agree": 3, "disagree": 0}, "on_each_pair's_order": {"agree": 1, "disagree": 2}, "mean_difference": 13.5, "mean_absolute_difference_as_percent_of_the_mean_size": 40.1, "mean_absolute_difference_in_changes_between_members_as_percent_of_their_mean_size": 200.9}, "LDA against r²SCAN+rVV10": {"on_each_member's_sign": {"agree": 3, "disagree": 0}, "on_each_pair's_order": {"agree": 3, "disagree": 0}, "mean_difference": -1.8, "mean_absolute_difference_as_percent_of_the_mean_size": 5.3, "mean_absolute_difference_in_changes_between_members_as_percent_of_their_mean_size": 16.5}, "HSE06 against r²SCAN+rVV10": {"on_each_member's_sign": {"agree": 2, "disagree": 1}, "on_each_pair's_order": {"agree": 1, "disagree": 2}, "mean_difference": 29.4, "mean_absolute_difference_as_percent_of_the_mean_size": 87.1, "mean_absolute_difference_in_changes_between_members_as_percent_of_their_mean_size": 254.8}}}]}